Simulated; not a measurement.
{"formula": "RbSr2PuO5", "space_group": "Immm", "property": "effective masses", "method": {"name": "r²SCAN without spin–orbit coupling or phonons, as the bare bands' conductivity masses, averaged over each edge's carriers at 300 K", "program": "The DFT code and BoltzTraP2 26.3.1"}, "notes": ["A carrier's mass is the harmonic mean over directions.", "The distance to the next band is the least at one k-point, among the states within 0.1 eV of the edge.", "The masses are averaged over magnetic domains.", "The moments are held in their order, which a real crystal may have lost at 300 K. Another order, even of nearly the same energy, can halve or double a heavy mass.", "Values are capped at 50 mₑ. A heavier mass is only rough, and the interpolation's noise can make it far too light.", "In reality an actinide's 5f bands are much changed by spin–orbit coupling and by correlation, which are left out, so the figures for any edge that is made of them are only a rough guide.", "The remaining notes are on the crystal's structure and ground state.", "A partly filled 5f shell has several states in r²SCAN, and a calculation can end in one that is up to 0.1 eV per atom above the lowest, with another gap and another ranking of the magnetic orders.", "r²SCAN puts the filled 5f levels of plutonium too high and the empty ones too low, so the real gap may be much wider than r²SCAN's, as it was by 1.5 to 2 eV in our tests of three dioxides.", "With spin–orbit coupling a gap in r²SCAN is usually too narrow, so it needn't be nearer the real one than the gap without.", "r²SCAN can choose the wrong magnetic order, or give one to a crystal that really has none."], "caution": "Some of these results are doubtful; see the notes after them.", "values": {"electron_mass_mₑ": 42, "electron_masses_by_direction_mₑ": {"along c": 22, "along b": "over 50", "along a": "over 50"}, "electron_density_of_states_mass_mₑ": 23, "effective_density_of_conduction_states_at_300_K_per_cm3": 2.7e+21, "distance_to_the_next_conduction_band_of_its_spin_eV": 0.1, "hole_mass_mₑ": 3.7, "hole_masses_by_direction_mₑ": {"along a": 1.5, "along c": 9.3, "along b": 31}, "hole_density_of_states_mass_mₑ": 4.6, "effective_density_of_valence_states_at_300_K_per_cm3": 2.5e+20, "distance_to_the_next_valence_band_of_its_spin_eV": 0.12}, "structure": {"cell": {"a": 4.321, "b": 6.339, "c": 11.705}, "sites": [["Rb", "2a", 0, 0, 0], ["Sr", "4j", 0.5, 0, 0.2775], ["Pu", "2c", 0.5, 0.5, 0], ["O", "2d", 0.5, 0, 0.5], ["O", "8l", 0, 0.2203, 0.3635]], "relaxed_in": "r²SCAN", "starting_structure": "a calculated one from the Alexandria database"}, "ground_state": {"method": "r²SCAN", "program": "dft", "energy_above_hull_meV_per_atom": 17, "magnetic_order": "antiferromagnetic", "kind_of_order_is_decided_in_this_method": false}, "notes_on_the_results": {"notes": ["Electrons: 21.8 mₑ along c, 75 along b and 77 along a, with a harmonic mean of 41.6. Their density-of-states mass, with all bands and valleys, is 22.9 mₑ. At the edge's own wavevector, the next band of its spin lies 0.51 eV higher. Among the states within 0.1 eV of the edge, that vertical distance falls to about 0.10 eV.", "The gap of these bands, 1.09 eV, is well under HSE06's, 2.86, so their edges may be other states than the real ones, or have other shapes.", "The magnetic cell is twice as large as the crystal's primitive cell. That folds the bands, so the next band can be the same one, brought from another wavevector.", "The remaining notes are on the crystal's structure and ground state.", "The ground state's moments on plutonium are the spins alone, without the orbital moments that spin–orbit coupling brings. The real moments on plutonium, and their order, may be quite different, or they may vanish.", "The magnetic order is undecided, since the lowest states are too close to rank with confidence.", "In its magnetic order, a distortion strains the crystal by up to 0.6% and shifts atoms by up to 0.05 Å, which is averaged out in the structure that is given."], "on_the_method": {"known_error": "We have no test on magnets or on bands as narrow as its electrons' and holes', whose masses depend strongly on the functional, and whose real carriers often hop as small polarons."}}, "run_times": {"this_property": ["r²SCAN single point with band energies, 6 runs (18 atoms, 135 k-points, spin-polarised): from 20 s (bands at 1 k-point) to 2.2 min (bands at 284 k-points) on 16 vCPUs, summing to 7.2 min.", "BoltzTraP2, band interpolation and Boltzmann transport (18 atoms, 12 bands, 311 irreducible k-points): 6 s on 4 vCPUs (Intel Xeon).", "Together these used 1.9 vCPU-hours."]}}